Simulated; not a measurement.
{"formula": "CsAl3(Se2O5)3(SeO3)2", "space_group": "P-62c", "property": "refractive index and optical absorption", "method": {"name": "r²SCAN by independent particles, moved to HSE06's gap, without excitons, local fields, phonons or spin–orbit coupling", "program": "dft", "known_error": "In our tests on 54 crystals with direct gaps over 1.2 eV, it missed the refractive index measured below the gap by 3% on average, while Abbe numbers were about a quarter too high, and absorption near the edge was often only half the measured."}, "notes": ["The remaining notes are on the crystal's structure and ground state.", "The gap in r²SCAN is typically 20 to 30% too narrow, by our tests."], "values": {"refractive_index_at_long_wavelengths": 1.8, "electronic_permittivity": 3.23, "refractive_index_at_589_nm": 1.83, "refractive_index_at_589_nm_by_polarisation": {"across c": 1.82, "along c": 1.85}, "birefringence_at_long_wavelengths": 0.025, "birefringence_at_589_nm": 0.026, "abbe_number": 38, "onset_of_direct_absorption_at_1_per_μm_eV": 5.12, "onset_above_band_gap_eV": 0.14, "onset_of_direct_absorption_at_10_per_μm_eV": 5.24, "direct_absorption_at_589_nm_per_μm": 0, "efficiency_of_an_ideal_solar_cell_0.5_μm_thick_by_direct_absorption_percent": 0.0}, "structure": {"cell": {"a": 10.485, "c": 10.375}, "sites": [["Cs", "2a", 0, 0, 0], ["Al", "6g", 0.4126, 0, 0], ["Se", "4f", "1/3", "2/3", 0.0269], ["Se", "6h", 0.1394, 0.3727, 0.25], ["Se", "6h", 0.4247, 0.3695, 0.25], ["O", "6h", 0.0314, 0.7738, 0.25], ["O", "12i", 0.0279, 0.2924, 0.1241], ["O", "12i", 0.0431, 0.5627, 0.1269], ["O", "12i", 0.1986, 0.5154, 0.5493]], "relaxed_in": "r²SCAN", "starting_structure": "a measured one from the Crystallography Open Database"}, "ground_state": {"method": "r²SCAN", "program": "dft", "energy_above_hull_meV_per_atom": 0, "magnetic_order": "none"}, "notes_on_the_results": {"notes": ["Every transition is moved up by 1.06 eV, which makes the least direct gap 4.98 eV, as in HSE06. That is also its band gap.", "The transition across r²SCAN's least direct gap, at Γ, is weak: its Kane energy 2|p|²/m is 0.01 eV, as a mean over polarisations (0.00 across c and 0.04 along c). The first transition at that point whose mean Kane energy is 1 eV or more lies 1.13 eV higher.", "Up to 12 eV, the mean ε₂, smoothed by 0.1 eV, has 5 peaks, of which the lowest in energy and the most prominent are 0.61 at 5.3 eV, 3.9 at 7.9 eV, 3.5 at 8.7 eV and 3.0 at 10.3 eV.", "The onsets share the error of HSE06's gap. In our tests on crystals other than halides to which it gave 4 to 6 eV, HSE06 missed 14 measured band gaps by 0.4 eV on average, nearly always too narrow, and 28 edges of absorption by as much, either way."]}, "run_times": {"this_property": ["HSE06 single point with band energies (66 atoms, 2×2×2 k-mesh, bands at 2 k-points): 45 s on 32 vCPUs (AMD EPYC).", "r²SCAN single point with independent-particle optics (66 atoms, 3×3×3 k-mesh, 477 bands, k·p interpolation between the k-points): 54 s on 16 vCPUs (AMD EPYC).", "r²SCAN single point with independent-particle optics (66 atoms, 3×3×3 k-mesh, 1 k-point for the optics, 116 empty bands): 72 s on 16 vCPUs (Intel Xeon).", "Together these used 58 vCPU-minutes."]}}